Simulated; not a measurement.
{"formula": "ZrTiNb2", "space_group": "P4mm", "property": "magnetic ground state among collinear orders", "method": {"name": "r²SCAN", "program": "dft", "known_error": "On metals with no moment on V to Ni or in an f shell in our tests, it told rightly whether a magnet has a net moment or is an antiferromagnet in 4 of 7, gave moments to 7 of 18 that have no magnetic order, and made weak magnets' moments several times too large. Its competing phases and elements may have used any of our builds. Put on one zero, their energies agreed within 0.13 meV per atom in nine of ten, but about one magnetic run in fifty ended in another state."}, "notes": ["The moments are spins alone, and a site's is that within a sphere whose radius is about 0.4 of its atom's shortest bond.", "A label such as Nb2 counts that element's sites, in the structure's order."], "caution": "Some of these results are doubtful; see the notes after them.", "values": {"magnetic_order": "antiferromagnetic", "kind_of_order_is_decided_in_this_method": true, "net_moment_μB_per_formula_unit": 0.0, "site_moments_μB": {"Ti": [0.89, -0.89], "Nb2": [0.24, -0.24]}, "list_of_orders": [{"order": "spins opposed in all of the Ti–Ti pairs at 3.34 Å and half at 6.84 Å", "energy_meV_per_magnetic_atom": -27}, {"order": "the ground state's order (spins opposed in all of the Ti–Ti pairs at 3.34 Å and none at 6.84 Å)", "energy_meV_per_magnetic_atom": -22}, {"order": "spins opposed in all of the Ti–Ti pairs at 3.34 Å and all at 6.84 Å", "energy_meV_per_magnetic_atom": -21}, {"order": "no moments", "energy_meV_per_magnetic_atom": 0}]}, "structure": {"cell": {"a": 3.357, "c": 6.828}, "sites": [["Zr", "1a", 0, 0, 0], ["Ti", "1b", 0.5, 0.5, 0.2805], ["Nb", "1a", 0, 0, 0.5073], ["Nb", "1b", 0.5, 0.5, 0.7282]], "relaxed_in": "r²SCAN", "starting_structure": "a calculated one from the Alexandria database"}, "ground_state": {"method": "r²SCAN", "program": "dft", "energy_above_hull_meV_per_atom": 50}, "notes_on_the_results": {"notes": ["By their coarse meshes of k-points, the list's energies can be several meV off.", "Spins are opposed in all of the Ti–Ti pairs at 3.36 Å and in none at 4.75 Å. The spins form alternating (110) layers, 2.4 Å apart. Only some starts reach its moments, and DFT often gives such a metal moments that the real one lacks, so this one's may not be real.", "This is the lowest state found from ten collinear starts. The list's distances and energies, per Ti, are from rougher runs with fewer k-points, on the structure relaxed from parallel spins. With the two compared states relaxed and with the full k-points, this state lies 29 meV per Ti below the state without moments. The order that is lowest in the list ends 3.3 meV per Ti above this one."]}}